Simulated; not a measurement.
{"step": "CH3N* → CH2N* + H*", "face": "Cu(111)", "about": "Part of a network of reactions for the thermal atomic layer deposition of Cu on itself. The slab was cut from the crystal at rev-vdW-DF2's lattice (a = 3.608 Å), and is 6.2 Å thick, with its lowest 50% of atoms held. In rev-vdW-DF2's tests of this slab with Cl, CO and an adatom, a finer k-mesh than the energies' moved an energy of adsorption by up to 0.02 eV (1.4%), a wider cell (where the site was the same) by 0.03 eV (2.2%), and more held layers by 0.04 eV (3.0%), where the percentages are of those energies' mean size.", "method": "Plane-wave PAW DFT in our DFT code. rev-vdW-DF2 made the structures and vibrations, from starts that learned potentials proposed, and r²SCAN+rVV10, optB88-vdW and RPBE are single points on those structures. optB88-vdW is close kin to rev-vdW-DF2, so their agreement shows little, and RPBE has no dispersion, so it binds large fragments too weakly. A star marks what is adsorbed. Each fragment is alone in its cell on a clean face, where a film that grows is crowded and rough. Energies are electronic, with no zero-point energy unless they say so. The slab is Cu64, with its lowest 32 atoms held, in a cell of 0.90 nm² by 22.5 Å, with a dipole correction. Its k-mesh is 2×2 shifted for structures and 4×4 shifted for energies, which are extrapolated from a Gaussian smearing of 0.2 eV. Each energy had a search for lower electronic states. rev-vdW-DF2's also tested for a magnet, and the other methods have spin only where it found one. Wavenumbers are with the slab held still, so by the reduced mass the stretch of a bond to one of its atoms is too low, by up to about half where that atom is much the lighter. Reactants and products are each at their lowest found, and apart, from runs that aren't among those timed here. Atoms count as bonded within 1.22 times the sum of their covalent radii plus 0.1 Å, and hollows of different stacking aren't told apart.", "search": "The learned potential PET-MAD began 18 scans and 40 guesses with the bonds half made, and refined the lowest, which it also tried at 24 other places. Another learned potential climbed from 32 copies of the lowest tops. DFT tried 3 of the lowest paths, and a lower one may exist. Moves between sites and conformers are taken to be faster than the step. One calculator jumped between all these structures, which is the likely cause of any warning on its trajectory's energy.", "known_errors": ["Against 15 barriers of small molecules on Ru, Rh, Ir and NiAl, derived from measurements (three are those of functionals that match molecular beams, one of them RPBE), the mean absolute error was 0.41 eV (46% of the mean size) in rev-vdW-DF2, 0.50 (55%) in r²SCAN+rVV10, 0.35 (39%) in optB88-vdW and 0.16 (18%) in RPBE. On average rev-vdW-DF2 put the 7 from the gas 0.56 eV (77%) too low, the 5 splittings on the surface 0.29 eV (31%) too low and the 3 recombinations 0.28 eV (22%) too high. In rev-vdW-DF2, 29 differences between them of over 0.2 eV (0.87 on average) were 58% off, and 86% had the right sign. So rev-vdW-DF2 missed our pass mark (0.2 eV and 25%, with differences under 50% off and 85% right in sign). RPBE met it. Trends between faces are barely tested. No measured case had a halogen, a precursor or a large ligand, or was on Mo or a silicide.", "A random 162 steps were searched again on PET-MAD alone, about three times as hard and from another seed. In rev-vdW-DF2 its top was over 0.1 eV lower (about 14% of a typical barrier) in 24, and that much higher in 11. Only 10 of the lower ones were converged saddles that lead to the products, and those were at most 0.5 eV lower.", "As a test of the program alone, VASP made r²SCAN+rVV10 single points on the same structures for 1099 steps of smaller fragments without spin. Its barriers differed from our DFT code's by a mean 0.004 eV (0.6% of their mean size), and by at most 0.03."], "outcome": "The top is a saddle that was converged on DFT's forces, with a negative curvature along its mode. DFT relaxations from its two sides gave the structures before and after it. Those could stop at 0.05 eV/Å, so either may be a shelf and no true minimum.", "top_above_the_reactants_eV": {"rev-vdW-DF2": 1.09, "r²SCAN+rVV10": 1.0, "optB88-vdW": 1.16, "RPBE": 1.25, "range": "0.25 eV, 22% of their mean size (0.16 eV without RPBE)"}, "reaction_energy_eV": {"rev-vdW-DF2": 0.33, "r²SCAN+rVV10": 0.21, "optB88-vdW": 0.36, "RPBE": 0.41, "range": "0.20 eV, 61% of their mean size (0.15 eV without RPBE)", "signs": "agree"}, "rates": {"about": "By transition-state theory, at kT/h over the highest in free energy of the top and the two sides, with no tunnelling, diffusion or count of equivalent paths. Where two fragments meet, a constant is per site, and is to be multiplied by both coverages. The adsorbate's atoms vibrate harmonically on a rigid slab, with imaginary modes and those under 50 cm⁻¹ raised to that, which understates the entropy of what is loosely bound.", "°C": [200, 300, 400], "forward": {"rev-vdW-DF2_zero_point_change_to_the_top_eV": -0.17, "rev-vdW-DF2_prefactor_over_the_top_at_300_°C_per_s": "3.9e+12", "log10_rate_constant_per_s": {"rev-vdW-DF2": [2.7, 4.5, 5.7], "r²SCAN+rVV10": [3.7, 5.3, 6.5], "optB88-vdW": [2.0, 3.9, 5.2], "RPBE": [1.0, 3.1, 4.5], "range": [2.7, 2.2, 2.0], "range_without_RPBE": [1.7, 1.4, 1.3]}}, "backward": {"rev-vdW-DF2_zero_point_change_to_the_top_eV": -0.01, "rev-vdW-DF2_prefactor_over_the_top_at_300_°C_per_s": "2.5e+12", "log10_rate_constant_per_s": {"rev-vdW-DF2": [4.3, 5.8, 6.8], "r²SCAN+rVV10": [4.2, 5.6, 6.6], "optB88-vdW": [3.9, 5.4, 6.4], "RPBE": [3.5, 5.1, 6.2], "range": [0.8, 0.7, 0.6], "range_without_RPBE": [0.4, 0.4, 0.4]}}}, "in_rev-vdW-DF2": {"apart": {"CH3N*": "N to 3 Cu", "CH2N*": "N to 3 Cu", "H*": "H to 3 Cu"}, "along_the_path": {"before": {"eV_against_the_top_on_the_structures_mesh": -1.0, "parting_C1–H3_Å": 1.1, "bonded": "N to 3 Cu"}, "top": {"eV_against_the_top_on_the_structures_mesh": 0.0, "parting_C1–H3_Å": 1.56, "bonded": "C to 1 Cu; H to 1 Cu; N to 3 Cu"}, "after": {"eV_against_the_top_on_the_structures_mesh": -0.72, "parting_C1–H3_Å": 3.32, "bonded": "H to 3 Cu; N to 3 Cu"}}, "at_the_top": {"bonds_to_the_slab_Å": {"C1–Cu(s)": [2.21], "H3–Cu(s)": [1.64], "N5–Cu(s)": [1.92, 1.92, 2.08]}, "own_bonds_Å": {"C1–H2": 1.1, "C1–H4": 1.1, "C1–N5": 1.37}, "bader_charge_e": -0.71, "bader_charges_e": {"C1": 0.4, "H2": 0.05, "H3": -0.11, "H4": 0.05, "N5": -1.1}, "work_function_eV": {"clean": 5.02, "with_it": 4.56}, "d_band_centre_of_the_bonded_atoms_when_clean_eV": -2.44, "largest_move_of_a_slab_atom_Å": 0.14, "wavenumbers_cm-1": "1048i 139 198 311 366 391 414 908 1099 1125 1222 1434 1471 2930 3003", "structure_Å": "C1 0.00 0.00 2.15; H2 0.91 -0.28 2.71; H3 -0.20 -1.37 1.44; H4 -0.94 -0.13 2.71; N5 0.08 1.06 1.29; Cu(s) 0.10 -0.59 0.02; Cu(s) -1.26 1.74 0.10; Cu(s) 1.45 1.72 0.12"}}, "run_times": ["a search for a fragment's poses with the learned potential PET-MAD (69 atoms): 238 s on 16 vCPUs (Intel Xeon).", "a search for a step's saddles with the learned potential PET-MAD (69 atoms): 493 s on 16 vCPUs (Intel Xeon).", "rev-vdW-DF2 search for a saddle and its ends in our DFT code, with the learned potential PET-MAD choosing the steps (69 atoms): 645 s on 16 vCPUs (AMD EPYC).", "rev-vdW-DF2 relaxation of a slab in our DFT code (64 atoms): 33 s on 16 vCPUs (AMD EPYC).", "rev-vdW-DF2 single point on a slab in our DFT code, with a search for lower electronic states, 3 runs (64 to 69 atoms): 61 to 360 s each on 16 vCPUs (AMD EPYC, Intel Xeon).", "r²SCAN+rVV10 single point on a slab in our DFT code, with a search for lower electronic states, 2 runs (64 to 69 atoms): 156 to 407 s each on 16 vCPUs (AMD EPYC, Intel Xeon).", "optB88-vdW single point on a slab in our DFT code, with a search for lower electronic states, 2 runs (64 to 69 atoms): 51 to 144 s each on 16 vCPUs (AMD EPYC, Intel Xeon).", "RPBE single point on a slab in our DFT code, with a search for lower electronic states, 2 runs (64 to 69 atoms): 42 to 77 s each on 16 vCPUs (AMD EPYC, Intel Xeon).", "searches for saddles and their ends with a learned potential, and not DFT (69 atoms): 21 s on one shared H100.", "rev-vdW-DF2 force constants of an adsorbate by finite differences in our DFT code (69 atoms): 586 s on 16 vCPUs (AMD EPYC)."]}